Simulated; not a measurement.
{"formula": "Cu2GeO3", "space_group": "Imm2", "property": "electric field gradients and quadrupole couplings", "method": {"name": "r²SCAN", "program": "dft", "known_error": "In our tests on 74 crystals, 83 quadrupole couplings of various elements lay typically 10% from the measured ones, and within 25% four times in five, though small ones can be far off."}, "notes": ["The gradients are for atoms at rest. Vzz is the tensor's principal value of largest size. A coupling is the size of eQVzz/h, for the isotope's tabulated quadrupole moment Q (Stone, IAEA, INDC(NDS)-0833, 2021). A site's number counts its element's sites in the structure's order.", "The remaining notes are on the crystal's structure and ground state.", "r²SCAN binds monovalent Cu in oxides too weakly against divalent Cu and the metal, by about 0.1 eV for each Cu atom in our test against measurement. So it makes Cu₂O unstable against CuO and Cu, though the real one is stable.", "r²SCAN puts Cu's and Ag's filled d levels too high, so such a compound's gap is typically 0.8 to 1.5 eV too narrow, and can close."], "caution": "Some of these results are doubtful; see the notes after them.", "values": {"sites": {"Cu": {"Vzz_1e21_V_per_m2": 9.36, "asymmetry": 0.04, "Vzz_axis": "at 86° to its shortest bond (to O)", "isotope": "63Cu", "quadrupole_coupling_size_MHz": 49.8, "highest_NQR_line_MHz": 24.9}, "Ge": {"Vzz_1e21_V_per_m2": 5.15, "asymmetry": 0.88, "isotope": "73Ge", "quadrupole_coupling_size_MHz": 24.4, "highest_NQR_line_MHz": 3.81}, "O1": {"Vzz_1e21_V_per_m2": 10.9, "asymmetry": 0.79, "isotope": "17O", "quadrupole_coupling_size_MHz": 6.72, "highest_NQR_line_MHz": 1.84}, "O2": {"Vzz_1e21_V_per_m2": 9.66, "asymmetry": 0.4, "isotope": "17O", "quadrupole_coupling_size_MHz": 5.98, "highest_NQR_line_MHz": 1.74}}}, "structure": {"cell": {"a": 2.997, "b": 10.918, "c": 4.344}, "sites": [["Cu", "4d", 0, 0.28, 0], ["Ge", "2a", 0, 0, 0.032], ["O", "2b", 0, 0.5, 0.3044], ["O", "4d", 0, 0.1342, 0.254]], "relaxed_in": "r²SCAN", "starting_structure": "a calculated one from the Open Quantum Materials Database"}, "ground_state": {"method": "r²SCAN", "program": "dft", "energy_above_hull_meV_per_atom": 200, "magnetic_order": "none"}, "notes_on_the_results": {"notes": ["Among the atoms of Cu, Vzz lies along 2 different directions.", "By Löwdin's projections, Cu's d orbitals hold 9.76 electrons, and dxy + dx²−y² − (dxz + dyz)/2 − dz² is −0.02, with z along the axis of Vzz. These counts move charge from anions to cations, so they compare only between sites with like neighbours, and to about 0.03 electron. A positive imbalance makes Vzz more positive, but uneven p orbitals, which aren't counted, often outweigh it.", "At Ge, O1 and O2, a coarser mesh of k-points may change the gradient by up to a quarter, or by 0.04 × 10²¹ V/m² where it is small.", "Where the asymmetry is near 1, Vzz's sign and axis say little.", "The remaining notes are on the crystal's structure and ground state.", "Another structure of this formula, one built by analogy in space group P2_12_12_1, lies 30 meV per atom below the crystal."]}, "run_times": {"this_property": ["r²SCAN single point with electric field gradients, 2 runs (6 atoms): 12 s (3,000 k-points) and 21 s (6,000 k-points) on 16 vCPUs (AMD EPYC).", "r²SCAN single point (6 atoms, 1,296 k-points): 32 s on 4 vCPUs (AMD EPYC).", "Together these used 11 vCPU-minutes."]}}